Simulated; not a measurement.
{"step": "CH3NCH* → CH3N* + CH*", "face": "C49-TiSi₂(021)", "about": "Part of a network of reactions for the thermal atomic layer deposition of TiSi2 on itself. The slab was cut from the crystal at rev-vdW-DF2's lattice (a = 3.537, b = 13.585, c = 3.572 Å), and is 8.6 Å thick, with its lowest 56% of atoms held and Si outermost. In rev-vdW-DF2 it had the lowest surface energy, by only 0.1%, of 34 endings of 9 low-index faces that aren't polar, each in its smallest cell, at chemical potentials midway between those of the film's equilibria with its two neighbouring solids. In rev-vdW-DF2's tests of this slab with Cl, CO and an adatom, a finer k-mesh than the energies' moved an energy of adsorption by up to 0.010 eV (0.7%), a wider cell (where the site was the same) by 0.01 eV (0.8%), and more held layers by 0.04 eV (3.3%), where the percentages are of those energies' mean size. By rev-vdW-DF2's static energies this ending would take up more Si even at the film's Si-poor limit, so a lone fragment here binds to a face that would probably be partly covered. The solid TiSi2 of a cycle's reactions is the usual form, against which this one's static energy is -0.015 eV an atom in rev-vdW-DF2. The film is taken to be this form of the crystal, though it may grow in another, or be amorphous.", "method": "Plane-wave PAW DFT in our DFT code. rev-vdW-DF2 made the structures and vibrations, from starts that learned potentials proposed, and r²SCAN+rVV10, optB88-vdW and RPBE are single points on those structures. optB88-vdW is close kin to rev-vdW-DF2, so their agreement shows little, and RPBE has no dispersion, so it binds large fragments too weakly. A star marks what is adsorbed. Each fragment is alone in its cell on a clean face, where a film that grows is crowded and rough. Energies are electronic, with no zero-point energy unless they say so. The slab is Ti30Si60, with its lowest 50 atoms held, in a cell of 1.36 nm² by 25 Å, with a dipole correction. Its k-mesh is 2×2 shifted for structures and 3×3 for energies, which are extrapolated from a Gaussian smearing of 0.2 eV. Each energy had a search for lower electronic states. rev-vdW-DF2's also tested for a magnet, and the other methods have spin only where it found one. Wavenumbers are with the slab held still, so by the reduced mass the stretch of a bond to one of its atoms is too low, by up to about half where that atom is much the lighter. Reactants and products are each at their lowest found, and apart, from runs that aren't among those timed here. Atoms count as bonded within 1.22 times the sum of their covalent radii plus 0.1 Å, and hollows of different stacking aren't told apart.", "search": "The learned potential PET-MAD began 18 scans and 40 guesses with the bonds half made, and refined the lowest, which it also tried at 24 other places. Another learned potential climbed from 32 copies of the lowest tops. DFT tried 1 of the lowest paths, and a lower one may exist. Moves between sites and conformers are taken to be faster than the step. One calculator jumped between all these structures, which is the likely cause of any warning on its trajectory's energy.", "known_errors": ["Against 15 barriers of small molecules on Ru, Rh, Ir and NiAl, derived from measurements (three are those of functionals that match molecular beams, one of them RPBE), the mean absolute error was 0.41 eV (46% of the mean size) in rev-vdW-DF2, 0.50 (55%) in r²SCAN+rVV10, 0.35 (39%) in optB88-vdW and 0.16 (18%) in RPBE. On average rev-vdW-DF2 put the 7 from the gas 0.56 eV (77%) too low, the 5 splittings on the surface 0.29 eV (31%) too low and the 3 recombinations 0.28 eV (22%) too high. In rev-vdW-DF2, 29 differences between them of over 0.2 eV (0.87 on average) were 58% off, and 86% had the right sign. So rev-vdW-DF2 missed our pass mark (0.2 eV and 25%, with differences under 50% off and 85% right in sign). RPBE met it. Trends between faces are barely tested. No measured case had a halogen, a precursor or a large ligand, or was on Mo or a silicide.", "A random 162 steps were searched again on PET-MAD alone, about three times as hard and from another seed. In rev-vdW-DF2 its top was over 0.1 eV lower (about 14% of a typical barrier) in 24, and that much higher in 11. Only 10 of the lower ones were converged saddles that lead to the products, and those were at most 0.5 eV lower.", "As a test of the program alone, VASP made r²SCAN+rVV10 single points on the same structures for 1099 steps of smaller fragments without spin. Its barriers differed from our DFT code's by a mean 0.004 eV (0.6% of their mean size), and by at most 0.03."], "outcome": "The top is a saddle that was converged on DFT's forces, with a negative curvature along its mode. DFT relaxations from its two sides gave the structures before and after it. Those could stop at 0.05 eV/Å, so either may be a shelf and no true minimum.", "top_above_the_reactants_eV": {"rev-vdW-DF2": 0.67, "r²SCAN+rVV10": 0.75, "optB88-vdW": 0.67, "RPBE": 0.91, "range": "0.24 eV, 32% of their mean size (0.08 eV without RPBE)"}, "reaction_energy_eV": {"rev-vdW-DF2": -1.06, "r²SCAN+rVV10": -1.17, "optB88-vdW": -1.07, "RPBE": -0.83, "range": "0.34 eV, 33% of their mean size (0.11 eV without RPBE)", "signs": "agree"}, "rates": {"about": "By transition-state theory, at kT/h over the highest in free energy of the top and the two sides, with no tunnelling, diffusion or count of equivalent paths. Where two fragments meet, a constant is per site, and is to be multiplied by both coverages. The adsorbate's atoms vibrate harmonically on a rigid slab, with imaginary modes and those under 50 cm⁻¹ raised to that, which understates the entropy of what is loosely bound.", "°C": [200, 300, 400], "forward": {"rev-vdW-DF2_zero_point_change_to_the_top_eV": -0.09, "rev-vdW-DF2_prefactor_over_the_top_at_300_°C_per_s": "2.9e+12", "log10_rate_constant_per_s": {"rev-vdW-DF2": [6.3, 7.4, 8.2], "r²SCAN+rVV10": [5.4, 6.7, 7.6], "optB88-vdW": [6.2, 7.3, 8.2], "RPBE": [3.7, 5.3, 6.4], "range": [2.6, 2.1, 1.8], "range_without_RPBE": [0.9, 0.7, 0.6]}}, "backward": {"rev-vdW-DF2_zero_point_change_to_the_top_eV": -0.02, "rev-vdW-DF2_prefactor_over_the_top_at_300_°C_per_s": "5.9e+12", "log10_rate_constant_per_s": {"rev-vdW-DF2": [-5.5, -2.3, -0.1], "r²SCAN+rVV10": [-7.5, -3.9, -1.4], "optB88-vdW": [-5.7, -2.5, -0.2], "RPBE": [-5.5, -2.3, -0.1], "range": [2.0, 1.6, 1.3], "range_without_RPBE": [2.0, 1.6, 1.3]}}}, "in_rev-vdW-DF2": {"apart": {"CH3NCH*": "C to 1 Si; N to 1 Ti", "CH3N*": "N to 1 Si and 2 Ti", "CH*": "C to 2 Si and 2 Ti"}, "along_the_path": {"before": {"eV_against_the_top_on_the_structures_mesh": -0.46, "parting_C1–N3_Å": 1.48, "bonded": "C to 1 Si and 2 Ti; N to 1 Si and 1 Ti"}, "top": {"eV_against_the_top_on_the_structures_mesh": 0.0, "parting_C1–N3_Å": 2.02, "bonded": "C to 1 Si and 2 Ti; N to 1 Si and 1 Ti"}, "after": {"eV_against_the_top_on_the_structures_mesh": -0.33, "parting_C1–N3_Å": 2.67, "bonded": "C to 1 Si and 2 Ti; N to 1 Si and 1 Ti"}}, "at_the_top": {"bonds_to_the_slab_Å": {"C1–Si(s)": [1.88], "C1–Ti(s)": [2.18, 2.36], "N3–Si(s)": [1.79], "N3–Ti(s)": [2.02]}, "own_bonds_Å": {"C1–H2": 1.09, "N3–C4": 1.46, "C4–H5": 1.1, "C4–H6": 1.1, "C4–H7": 1.1}, "bader_charge_e": -2.01, "bader_charges_e": {"C1": -1.11, "H2": 0.08, "N3": -1.38, "C4": 0.34, "H5": 0.03, "H6": 0.01, "H7": 0.02}, "work_function_eV": {"clean": 4.95, "with_it": 4.53}, "d_band_centre_of_the_bonded_atoms_when_clean_eV": 1.01, "largest_move_of_a_slab_atom_Å": 0.21, "wavenumbers_cm-1": "346i 124 182 203 295 372 401 482 532 665 929 1042 1104 1110 1384 1419 1433 2904 2963 2989 3051", "structure_Å": "C1 0.00 0.00 0.51; H2 -0.32 -0.04 1.55; N3 0.46 -1.96 0.64; C4 0.89 -2.19 2.01; H5 1.50 -3.11 2.05; H6 0.03 -2.31 2.70; H7 1.52 -1.36 2.36; Ti(s) -1.23 0.99 -0.99; Ti(s) 1.35 -1.21 -1.00; Si(s) 1.34 1.25 0.10; Si(s) -0.41 -3.16 -0.36"}}, "run_times": ["a search for a fragment's poses with the learned potential PET-MAD (97 atoms): 944 s on 16 vCPUs (Intel Xeon).", "a search for a step's saddles with the learned potential PET-MAD (97 atoms): 688 s on 16 vCPUs (AMD EPYC).", "rev-vdW-DF2 search for a saddle and its ends in our DFT code, with the learned potential PET-MAD choosing the steps (97 atoms): 485 s on 16 vCPUs (Intel Xeon).", "rev-vdW-DF2 relaxation of a slab in our DFT code (90 atoms): 52 s on 16 vCPUs (Intel Xeon).", "rev-vdW-DF2 single point on a slab in our DFT code, with a search for lower electronic states, 3 runs (90 to 97 atoms): 31 to 283 s each on 16 vCPUs (AMD EPYC, Intel Xeon).", "r²SCAN+rVV10 single point on a slab in our DFT code, with a search for lower electronic states, 2 runs (90 to 97 atoms): 119 to 169 s each on 16 vCPUs (AMD EPYC, Intel Xeon).", "optB88-vdW single point on a slab in our DFT code, with a search for lower electronic states, 2 runs (90 to 97 atoms): 33 to 85 s each on 16 vCPUs (AMD EPYC, Intel Xeon).", "RPBE single point on a slab in our DFT code, with a search for lower electronic states, 2 runs (90 to 97 atoms): 43 to 44 s each on 16 vCPUs (AMD EPYC).", "searches for saddles and their ends with a learned potential, and not DFT (97 atoms): 19 s on one shared H100.", "rev-vdW-DF2 force constants of an adsorbate by finite differences in our DFT code, 2 runs (97 atoms): 384 to 487 s each on 16 vCPUs (AMD EPYC, Intel Xeon)."]}